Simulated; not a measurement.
{"formula": "Ba4CaMg", "space_group": "P4/mmm", "property": "phonon-limited electrical resistivity", "method": {"name": "An attempt at harmonic phonons and their coupling to the electrons by linear response in r²SCAN, without spin–orbit coupling, and then at the Boltzmann equation, whose result our own script scales to the converged plasma energy", "program": "dft", "known_error": "In our tests it gave 0.35 to 1.6 times the measured resistivities of 37 compounds, and typically 0.85 times."}, "notes": ["Ba and Ca are ordered here on sites with like surroundings, over which a real sample may mix them at random. The resistivity is the ordered model's. Scattering by disorder is left out, and can far outweigh the phonons', so the disordered alloy's may be many times higher."], "caution": "Some of these results are doubtful; see the notes after them.", "structure": {"cell": {"a": 4.433, "c": 16.691}, "sites": [["Ba", "2g", 0, 0, 0.3739], ["Ba", "2h", 0.5, 0.5, 0.1678], ["Ca", "1a", 0, 0, 0], ["Mg", "1d", 0.5, 0.5, 0.5]], "relaxed_in": "r²SCAN", "starting_structure": "a calculated one from the Alexandria database"}, "values": {"resistivity_300K_microohm_cm": null}, "ground_state": {"method": "r²SCAN", "program": "dft", "energy_above_hull_meV_per_atom": 22, "magnetic_order": "antiferromagnetic"}, "notes_on_the_results": {"notes": ["No value is given. The ground state has moments, which a run in PBEsol didn't keep, and this calculation is of the crystal without them.", "The run's numbers follow all the same. They may be far off.", "The DFT code relaxed the crystal again in r²SCAN, where its volume is 0.2% larger. Linear response gave its harmonic phonons and their coupling to the electrons, on a mesh that stands for a supercell 13 Å wide. The electrons' smearing of 0.4 eV, with which the phonons were calculated, can hide a weak charge-density wave. For the sums over the Fermi surface, the phonons and their coupling were interpolated onto a much denser mesh.", "By the Boltzmann equation, phonons give a perfect crystal 96.2 μΩ cm at 300 K, as the inverse of its mean conductivity. It is 72.9 in the plane of a and b, and 265 along c.", "Carriers, in r²SCAN: a plasma energy of 2.22 eV, 1.20 states per eV per atom at the Fermi level, and a root mean square speed of 0.29 × 10⁶ m/s. The plasma energy is a root mean square over directions. It is 2.56 in the plane of a and b, and 1.29 along c.", "Scattering: λ = 0.37, and λ_tr = 0.38 with each collision counted by how much it turns the current. Half of λ_tr comes from phonons under 5.4 meV. The lifetime, by Drude's formula, is 10.3 fs.", "In μΩ cm, the resistivity is 1207 λ_tr over the square of the plasma energy in eV, times 0.99 for how fully 300 K excites the phonons, and times 1.04 for the rest: the current favours the states that scatter least, and the bands change within kT of the Fermi level. With only the temperature and the phonons' excitation changed, as in Ziman's formula, it rises by 0.339% per K at 300 K, and falls to 22.2 μΩ cm at 77 K, where that formula errs high. Half of the resistivity at 77 K comes from phonons under 5.0 meV.", "The mean free path, weighted by the current, is 3.35 nm. A square wire 8 nm wide along a, the best of three directions at right angles, would have 92.4 μΩ cm, if its walls scatter every electron diffusely. Wires in other directions may differ: in our two tests on cubic metals, they gave up to 7% more in NiAl, and about twice as much in ReO₃.", "By Drude's formula, the resistivity is scaled from the plasma energy on the Fermi surface's mesh to the converged one. The mean free path isn't scaled, and its change with the mesh isn't given. With an eighth of the points on the mesh for the Fermi surface, the resistivity comes out 2% lower, and changes by up to 2% along single directions, and the wire's differs by 1%. The full mesh's density of states is within 3% of the converged one. The phonons' own mesh wasn't refined. The phonons were calculated directly at none of the wavevectors that would double the primitive cell, so an instability there could be missed.", "The remaining notes are on the crystal's structure and ground state.", "DFT often gives a metal weak moments that the real one lacks, so this one's may not be real.", "In its magnetic order, a distortion shifts atoms by up to 0.02 Å, which is averaged out in the structure that is given."]}, "run_times": {"this_property": ["r²SCAN single point (6 atoms, 32 k-points): 7 s on 4 vCPUs (Intel Xeon).", "r²SCAN relaxation (6 atoms, 144 k-points, 4 steps): 23 s on 4 vCPUs (Intel Xeon).", "r²SCAN relaxation (6 atoms, 256 k-points, 2 steps): 9 s on 16 vCPUs (Intel Xeon).", "r²SCAN DFPT electron–phonon coupling with its ground state, Boltzmann resistivity and Eliashberg equations (6 atoms, 243 k-points, 9-point q-mesh, 1,944-point fine k- and q-mesh): 9.9 min on 60 vCPUs (Intel Xeon).", "Together these used 10 vCPU-hours."]}}